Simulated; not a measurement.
{"formula": "La2Zr2O7", "space_group": "C2/m", "property": "dielectric response", "method": {"name": "r²SCAN perturbation theory, at 0 K", "program": "dft", "known_error": "In our tests against measurements, in r²SCAN, electronic permittivities under 5, in transition metals' compounds, were typically 10% off (4 crystals), and static ones under 20 were 4% off (85, mostly measured at room temperature)."}, "notes": ["The indices and the reflectance, at normal incidence, hold well below the gap and above the vibrations, and the polarisability is by Clausius and Mossotti's relation. A single permittivity is a mean over directions, and the single index and the reflectance follow from the mean electronic permittivity. The principal indices are listed lowest first, and the birefringence is their spread.", "Tensors have x along a and y in the plane of a and b, and a Born tensor is that of the atom at its site's listed position, with a row for each direction of the field. An element's sites are numbered in the structure's order.", "The listed frequencies are harmonic, at Γ and transverse, with each degenerate set given once. Stability away from Γ wasn't calculated.", "The remaining notes are on the crystal's structure and ground state.", "The gap in r²SCAN is typically 20 to 30% too narrow, by our tests."], "values": {"static_permittivity": 11.9, "electronic_permittivity": 3.6, "ionic_permittivity": 8.35, "refractive_index": 1.9, "principal_refractive_indices": [1.87, 1.89, 1.931], "birefringence": 0.06, "reflectance_below_the_gap": 0.096, "electronic_polarisability_Å3_per_formula_unit": 22.2, "static_permittivity_tensor": [[14.9, 0, -1.4], [0, 10.5, 0], [-1.4, 0, 10.5]], "electronic_permittivity_tensor": [[3.72, 0, -0.03], [0, 3.57, 0], [-0.03, 0, 3.5]], "born_charges_e": [{"site": "La", "mean": 4.12, "tensor": [[4.38, 0, 0.01], [0, 4.19, 0], [-0.02, 0, 3.81]]}, {"site": "Zr", "mean": 4.56, "tensor": [[5.22, 0, -0.23], [0, 4.15, 0], [-0.2, 0, 4.32]]}, {"site": "O1", "mean": -2.53, "tensor": [[-5.09, 0, 1.12], [0, -1.05, 0], [1.39, 0, -1.45]]}, {"site": "O2", "mean": -2.51, "tensor": [[-2.33, 0, -0.67], [0, -1.99, 0], [-0.63, 0, -3.2]]}, {"site": "O3", "mean": -2.46, "tensor": [[-2.36, 0.32, 0.16], [0.4, -2.91, 1.47], [0.08, 1.42, -2.1]]}], "infrared_active_frequencies_cm-1": [122, 138, 139, 161, 210, 224, 226, 268, 316, 354, 481, 500, 559, 570, 776], "permittivity_that_each_adds": [0.27, 0.54, 0.69, 0.03, 0.91, 0.41, 0.81, 1.23, 0.28, 0.94, 0.37, 0.86, 0.41, 0.53, 0.09], "other_optical_frequencies_cm-1": [85, 103, 132, 168, 205, 255, 268, 271, 291, 321, 354, 423, 551, 578, 721], "highest_polar_longitudinal_frequency_cm-1": 832}, "measured": ["Measured on La2Zr2O7 (Fd-3m): static permittivity 25 (ceramic)."], "structure": {"cell": {"a": 7.189, "b": 10.04, "c": 5.651, "beta": 100.51}, "sites": [["La", "4g", 0, 0.3072, 0], ["Zr", "4i", 0.2531, 0, 0.4023], ["O", "2c", 0, 0, 0.5], ["O", "4i", 0.4412, 0, 0.7195], ["O", "8j", 0.2327, 0.1642, 0.2057]], "relaxed_in": "r²SCAN", "starting_structure": "a calculated one from the Alexandria database"}, "ground_state": {"method": "r²SCAN", "program": "dft", "energy_above_hull_meV_per_atom": 156, "magnetic_order": "none"}, "notes_on_the_results": {"notes": ["Of the 8.35 that the ions add to the mean permittivity, 1.23 comes from the vibration at 268 cm⁻¹ (kinetic energy 72% O, 14% La and 14% Zr), 0.94 from that at 354 cm⁻¹ (92% O) and 0.91 from that at 210 cm⁻¹ (86% O and 13% La). The lowest vibration that adds 0.1 or more is at 122 cm⁻¹ (47% Zr, 38% La and 16% O), and adds 0.27. The polar vibrations' mean frequency, weighted by what each adds and taken over inverse squares, is 226 cm⁻¹.", "The lowest optical vibration's kinetic energy is 51% O, 36% Zr and 13% La, and the highest one's 99% O.", "The structure's symmetry forbids piezoelectricity.", "The remaining notes are on the crystal's structure and ground state.", "The crystal lies 156 meV per atom above another structure of this formula, a measured one (COD 2002248) in space group Fd-3m."]}, "run_times": {"this_property": ["r²SCAN DFPT Γ-point phonons, permittivity and Born charges with their ground state (11 atoms, 48 k-points, further k-points of its own for the field's response): 24 s on 16 vCPUs (AMD EPYC)."]}}